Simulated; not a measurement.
{"film": "amorphous In–Ga–Zn oxide (In:Ga:Zn = 1:3:2)", "defect": "one added H", "method": "Plane-wave PAW DFT in VASP 6.6.1, with the potentials In_d, Ga_d_GW, Zn, O and H, at 450 eV, in a periodic amorphous cell of about 72 metal atoms, made self-consistent at the one k-point (¼, ¼, ¼). Each run begins with a rough one in PBEsol, which in a charged cell gives a BRMIX warning, as it starts from neutral atoms. Every run is a single point at a structure that r²SCAN relaxed in our DFT code, in a cell that a learned potential had quenched. A defect's structure is a minimum from a search about one site. It needn't be the lowest there, nor its charge the stable one. The cell has one defect for about 100 O, and a uniform background cancels any charge. Its O are matched to the perfect film's by the least movement, which also names any vacant site, and a distance from the defect is from the nearest of that site and its H. r²SCAN and LAK are meta-GGAs, and HSE06 is a screened hybrid. A shift is a core electron's binding energy, as XPS sees it, less its element's mean in the perfect cell. An initial-state shift has no hole, and is that of the depth of r²SCAN's 1s level, for the metals too. A shift with the hole comes from the cost in total energy of taking an electron from one atom's O 1s, In 3d, Ga 2p or Zn 2p shell and out of the cell, while the valence electrons relax, without spin, and the atoms and the other core electrons are held. That cost less the 1s level's depth is set against its mean over eight O, or two atoms of that metal, drawn at random from the perfect cell, and the difference is added to the initial-state shift. A defect's cell is aligned with the perfect one on the levels of the half of the atoms that lie furthest from the defect. The atoms described are any hydroxyl's O, the nearest metal to any H on metal and, where electrons are trapped, the nearby metal or pair of metals whose spheres gain most s electrons in r²SCAN. Beside an H, those must also match the metals that hold the electrons in our DFT code. If that leaves no O or no metal, the most changed one is added, which is that within 4 Å whose 1s level the defect moves most, up or down. In, Ga and Zn count as bonded to O within 2.65, 2.35 and 2.5 Å, and to H within 2.45, 2.2 and 2.25, and H to O within 1.3.", "film's_making": "The film is modelled by 8 cubic, periodic and stoichiometric cells of 168 atoms, with no surface and no hydrogen of their own. A learned potential cooled each from a melt, at 10 K/ps from 1,900 to 700 K, at no pressure. r²SCAN relaxed the cells to zero pressure, though a cube keeps a shear stress of about 1 GPa, and aged them: it put a vacancy (neutral, and +2) or a proton at each O, or a hydride beside each metal atom, relaxed, undid that and relaxed again, and kept any form that was over 0.04 eV lower with no O–O or metal–metal bond. A wider search can still find lower ones. A sputtered or ALD film isn't made so, and its structure may differ.", "known_errors": "An initial-state shift can have the wrong sign beside a defect: in our first 450 or so defects, r²SCAN's hole added 0.4 to 1.0 eV at a hydroxyl, and took 0.3 to 1.0 eV from a metal with trapped electrons, 0.2 ± 0.1 from a hydride's metal and 0.1 ± 0.2 from an O beside a vacancy. Beside a charged defect that was alone, with no free carriers, the shifts would be roughly 0.2 eV higher for each positive charge and lower for each negative one, which can be 100% of them, and that isn't added. The few drawn atoms leave the zero of the shifts with a hole unsure by about 0.04 eV, or 8% of a shift of 0.5 eV. In five defects' cells, a cutoff of 600 eV or four k-points moved r²SCAN's shifts by at most 0.01 eV, or 2% of their mean size. Between gases, such shifts were within about 5% of those of PySCF with all electrons, though each metal had only two or three gases. No larger cell was tried, and no second code has repeated a film.", "lab_check": "Against hydroxyls' measured O 1s shifts in eight crystalline hydroxides and oxyhydroxides, r²SCAN's were 14% (0.16 eV) off on average, mostly too small, which passes our bar of 25%. LAK's and HSE06's were 12% off. In amorphous InGaZnO₄, ZnGa₂O₄ and ZnAl₂O₄, seven separations of O 1s from a metal's line, less the same in that metal's own oxide, were 92% (0.23 eV) off in r²SCAN, which misses that bar, though the sources themselves scatter by 0.1 to 0.3 eV. The shifts of metal–metal bonds in GaSe and InSe had the right sign and were 33% too small, but are too few for a test. No shift at a vacancy or a hydride was checked.", "series": "XPS shifts: added H atoms in amorphous In–Ga–Zn oxide (In:Ga:Zn = 1:3:2)", "cell": {"name": "cell 4, site 126", "atoms_with_no_defect": "In12 Ga36 Zn24 O96", "side_Å": 12.92, "film's_density_g/cm³": 5.48}, "charge": "+1", "hydrogen_is": "a hydroxyl", "atoms_within_4_Å_of_the_defect_or_described_below,_by_their_numbers_in_this_cell,_xyz_in_Å": "H 168: 0.00 0.00 0.00; O 76: -0.57 -0.73 0.37; O 126: 0.64 1.34 -0.63; Zn 64: -1.76 0.48 1.30; Zn 67: 2.17 0.78 0.48; Ga 37: -0.04 0.75 -2.25; Zn 51: -0.82 -2.12 -1.01; Zn 63: 0.91 -1.97 1.33; O 139: 1.79 -0.36 2.00; O 98: 0.95 -0.75 -2.57; O 150: -1.76 0.03 -2.41; O 99: 0.92 -2.87 -0.39; O 84: -0.88 0.70 3.12; O 140: 3.29 -0.39 -0.57; O 109: -3.48 -0.18 0.55; O 134: 0.46 3.17 1.54; Ga 44: 0.94 0.34 3.45; In 10: 0.81 3.52 -0.50; Zn 48: -3.38 0.34 -1.34; O 163: -2.39 2.31 1.52; Ga 12: 2.75 -0.78 -2.32; O 75: -2.60 -2.86 -0.29; O 132: -2.17 -2.01 2.56; O 128: -0.32 2.27 -3.18; Ga 18: -3.29 -1.92 1.11", "about_this_form": ["A wider search in r²SCAN has since found a lower form at this site and charge."], "atoms": [{"line": "O 1s of atom 76", "is": "a hydroxyl's O", "neighbours_(and_how_many_O_each_metal_has)": "Zn at 1.94 Å (4 O), Zn at 1.98 Å (4 O), Zn at 2.16 Å (4 O); H at 0.998 Å", "from_the_defect_Å": 1.0, "in_the_perfect_film": "Zn at 1.89 Å (4 O), Zn at 1.92 Å (4 O), Zn at 2.03 Å (4 O), Ga at 2.07 Å (5 O)", "moved_from_there_Å": 0.6, "initial-state_shift_in_r²SCAN_eV": 0.69, "of_which_the_change_from_the_perfect_film_eV": 1.12, "shift_with_the_hole_eV": {"r²SCAN": 1.08, "LAK": 1.17, "HSE06": 1.05}}, {"line": "Ga 2p of atom 18", "is": "the most changed metal within 4 Å", "neighbours": "O at 1.83, 1.83, 1.83 and 1.89 Å; nearest metal Zn at 2.82 Å", "from_the_defect_Å": 3.97, "in_the_perfect_film": "O at 1.82, 1.84, 1.85, 2.07 and 2.21 Å; nearest metal Zn at 2.93 Å", "moved_from_there_Å": 0.45, "initial-state_shift_in_r²SCAN_eV": 0.12, "of_which_the_change_from_the_perfect_film_eV": 0.55, "shift_with_the_hole_eV": {"r²SCAN": 0.12, "LAK": 0.11, "HSE06": 0.12}}], "other_atoms_within_4_Å": {"columns": "the atom (and its neighbours), its distance from the defect in Å, its initial-state shift in r²SCAN, and the change in that from the perfect film, in eV", "rows": ["O 126 (InGaZn, was InGaZn2) 1.61 -0.08 -0.51", "Zn 64 (4 O) 2.24 0.64 0.21", "Zn 67 (4 O) 2.35 0.19 -0.09", "Ga 37 (4 O) 2.38 -0.07 -0.10", "Zn 51 (4 O) 2.49 0.29 0.17", "Zn 63 (4 O) 2.55 0.32 0.43", "O 139 (GaZn2) 2.71 -0.02 0.12", "O 98 (Ga2Zn) 2.84 0.26 -0.09", "O 150 (Ga2Zn) 2.99 -0.03 -0.02", "O 99 (GaZn2) 3.04 -0.25 0.22", "O 84 (InGaZn2) 3.32 0.42 0.17", "O 140 (Ga2Zn) 3.36 0.42 0.00", "O 109 (GaZn3, was GaZn2) 3.53 0.07 0.71", "O 134 (InGaZn) 3.56 -0.20 -0.02", "Ga 44 (4 O) 3.59 0.02 0.10", "In 10 (5 O) 3.65 0.04 -0.15", "Zn 48 (4 O) 3.65 0.11 0.16", "O 163 (GaZn3) 3.66 0.43 0.03", "Ga 12 (4 O) 3.69 0.06 -0.03", "O 75 (Ga2Zn) 3.87 0.40 0.50", "O 132 (InGa2) 3.91 0.11 0.43", "O 128 (InGa2) 3.92 -0.01 -0.03"]}, "initial-state_shifts_in_r²SCAN_of_the_cell's_95_O_other_than_a_hydroxyl's": {"mean_change_from_the_perfect_film_of_the_13_within_4_Å_eV": 0.12, "greatest_eV": {"here": 0.96, "at_the_same_sites_in_the_perfect_film": 0.98}, "number_over_+0.8_eV": {"here": 3, "at_the_same_sites_in_the_perfect_film": 1}}, "rough_addition_to_the_shifts_beside_the_defect_if_it_were_alone,_with_no_background_or_free_carriers,_as_a_point_charge_in_the_film's_calculated_static_permittivity_eV": 0.23, "mean_seconds_for_one_hole_on_16_vCPUs,_with_the_last_two_starting_from_r²SCAN's_orbitals": {"the start in PBEsol": 296, "r²SCAN": 507, "LAK": 474, "HSE06": 2928}, "run_times": ["r²SCAN ground state, with core levels and field gradients, in VASP, 2 runs (168 to 169 atoms): 733 to 820 s each on 16 vCPUs (Intel Xeon).", "single points with a core hole in r²SCAN, then LAK, then HSE06, in VASP, 2 runs (169 atoms): 3,888 to 4,524 s each on 16 vCPUs (AMD EPYC).", "LAK ground state, with core levels and field gradients, in VASP (169 atoms): 647 s on 16 vCPUs (Intel Xeon).", "HSE06 ground state, with core levels and field gradients, in VASP (169 atoms): 3,239 s on 16 vCPUs (Intel Xeon)."]}